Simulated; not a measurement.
{"formula": "Ni2B", "space_group": "I4/mcm", "property": "a structure, formation energy and energy above competing phases from up to four learned potentials", "method": {"name": "a look by learned potentials, starting from the crystal as relaxed in r²SCAN", "program": "UPET 0.3.1; MACE 0.3.16; ASE 3.30", "run_in": "the learned potential PET-OMATPES", "as_run": ["Learned potentials relaxed the crystal again, with its symmetry kept, so the structure and all values here come from their relaxations and not from DFT's. They give no moments and no gap. This is PET-OMATPES's structure."], "in_general": "Up to four learned potentials, and not DFT, relax the crystal, its elements and its likeliest competing phases: PET-MAD 1.6 and PET-OMATPES, which learned r²SCAN, and PET-OMat and MACE-MPA-0, which learned PBE. The first that suits it gives the values. None has dispersion or tells magnetic orders apart. For nine in ten dense, nonmagnetic crystals, volume was within 1% of r²SCAN's, and energy above competing phases within 25 meV per atom. ASE relaxes each structure, and our own scripts compare their energies. A gas is taken as a solid, with a fixed correction to r²SCAN's gas in the potentials that learned that functional."}, "notes": ["potential | learned from | space group | volume (Å³ per atom) | formation energy (eV per atom) | height above the lowest mixture (meV per atom) | height above the formula's lowest other listed structure (meV per atom)", "Fixed settings of the potentials' relaxations of a crystal and its competing phases, unless a run says otherwise: BFGS moves the atoms and the cell together, in steps of up to 0.15 Å, until the forces are under 0.003 eV/Å or ten energies in a row lie within 0.04 meV per atom. It stops after 300 steps, or fewer in a cell of over 20 atoms, and has then settled only if its energy moved by under 2 meV per atom in the last fifth of those steps."], "structure": {"cell": {"a": 4.927, "c": 4.215}, "sites": [["Ni", "8h", 0.169, 0.669, 0], ["B", "4a", 0, 0, 0.25]], "relaxed_in": "r²SCAN", "starting_structure": "a measured one from the Crystallography Open Database"}, "values": {"volume_in_a_learned_potential_at_its_own_relaxed_structure_in_Å³_per_atom": 8.53, "formation_energy_in_a_learned_potential_at_its_own_relaxed_structures_in_eV_per_atom": -0.29, "energy_above_competing_phases_in_a_learned_potential_at_its_own_relaxed_structures_in_meV_per_atom": -23}, "notes_on_the_results": {"notes": ["Learned potentials relaxed the crystal again, with its symmetry kept, so the structure and all values here come from their relaxations and not from DFT's. They give no moments and no gap. This is PET-OMATPES's structure.", "Relaxed Ni₂B: space group I4/mcm, 6 atoms in the primitive cell, 8.53 Å³ per atom, 8.32 g/cm³", "{\"group\": \"I4/mcm\", \"cell\": {\"a\": 4.924, \"c\": 4.223}, \"sites\": [[\"Ni\", \"8h\", 0.1689, 0.6689, 0], [\"B\", \"4a\", 0, 0, 0.25]]}", "Neighbours: Ni has 4 B at 2.11 Å and 11 Ni at 2.35 to 2.69 Å. B has 2 B at 2.11 Å and 8 Ni at 2.11 Å.", "PET-OMATPES | r²SCAN | I4/mcm | 8.53 | −0.290 | −23 | −29", "PET-OMat | PBE | I4/mcm | 8.74 | −0.285 | −16 | −41", "MACE-MPA-0 | PBE | I4/mcm | 8.82 | −0.293 | −17 | −29", "Each potential's energies are on its own scale. It relaxed the elements too, and the listed phases that were likeliest to compete: 5 compounds of other formulas and one other structure of this formula. In PET-OMATPES the energy above these competing phases is −23 meV per atom, which is the height above the mixture.", "PET-MAD is left out, since it learned from calculations without spin. Given the above, the following numbers count as no result, and can be far off. PET-MAD gave a volume of 8.56 Å³ per atom, a formation energy of −0.373 eV per atom, a height of −12 meV per atom above the lowest mixture and a height of 15 meV per atom above the formula's lowest other listed structure.", "In PET-OMATPES and PET-OMat, the lowest mixture is 67% Ni₅B₂ (structure by analogy, space group C2/c) and 33% Ni₄B₃ (from the Materials Project, space group Pnma), by atoms. In MACE-MPA-0 and PET-MAD, it is 67% Ni₅B₂ (structure by analogy, space group C2/c) and 33% Ni₄B₃ (from the Materials Project, space group C2/c), by atoms. In each potential, the formula's lowest other listed structure is Ni₂B (structure by analogy, space group Fm-3m, relaxed from Immm).", "Relaxing the crystal took 8 steps in PET-OMATPES (from PET-OMat's result), 9 steps in PET-OMat and 10 steps in MACE-MPA-0."]}, "run_times": {"this_calculation": ["The learned potentials MACE-MPA-0, PET-MAD, PET-OMat and PET-OMATPES, relaxation in each, 11 runs: from 16 s (6 atoms) to 44 s (14 atoms) on 4 vCPUs (AMD EPYC), summing to 5.4 min."]}}